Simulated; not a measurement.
{"formula": "SrGa2Se2S2", "space_group": "Cccm", "property": "large polarons", "method": {"name": "r²SCAN+rVV10, by Fröhlich's model and Feynman's solution of it, from the band masses, the Born charges and the vibrations at Γ, with the response to a field in r²SCAN", "program": "dft", "known_error": "In our tests on six simple semiconductors and halides, the electrons' coupling lay within 20% of the value that follows from measurements in five (listed by Devreese, arXiv:cond-mat/0004497) and was half of it in CuCl (whose measured phonon we took from memory), and holes, edges of d or f bands and compounds of Pb, Bi or Po weren't tested."}, "notes": ["Spin–orbit coupling is left out. Where an edge is made of the levels of Se, other than s levels, it can change that carrier's mass severalfold, and the other values change with the mass.", "Masses are in electron masses, at the polar phonons' energy from each band edge, and α is the Fröhlich coupling. The model leaves out short-range forces, which can trap a carrier whatever its α.", "Here k is in the reciprocal vectors of the cell that is given.", "The remaining notes are on the crystal's structure and ground state.", "The gap in r²SCAN+rVV10 is typically 20 to 30% too narrow, by our tests."], "structure": {"cell": {"a": 6.145, "b": 10.638, "c": 10.711}, "sites": [["Sr", "4a", 0, 0, 0.25], ["Ga", "8l", 0.0061, 0.2637, 0], ["Se", "8k", 0.25, 0.25, 0.3296], ["S", "8l", 0.2292, 0.0873, 0]], "relaxed_in": "r²SCAN+rVV10", "starting_structure": "a calculated one, made by putting other elements into a structure from the Materials Project or the Crystallography Open Database and relaxing it with the learned potential PET-OMat"}, "values": {"electron_frohlich_coupling": 1.17, "electron_polaron_binding_meV": 35, "electron_polaron_mass_m_e": 0.52, "hole_frohlich_coupling": 1.69, "hole_polaron_binding_meV": 51, "hole_polaron_mass_m_e": 1.1, "mean_longitudinal_polar_phonon_meV": 29}, "ground_state": {"method": "r²SCAN+rVV10", "program": "dft", "energy_above_hull_meV_per_atom": 15, "magnetic_order": "none"}, "notes_on_the_results": {"notes": ["ε∞ is 5.32 and ε₀ is 9.24, and 1/ε∞ − 1/ε₀, as a mean over directions, is 0.0801. The longitudinal polar modes that screen most lie between 13 and 46 meV. One mean stands for them only roughly.", "Electrons, at the zone-boundary point k = (0, 1, 0): the conductivity mass is 0.42, and α uses ⟨√m⟩² = 0.43. Summed over the polar modes, α is 1.17, and with a mean phonon of 29 meV the length √(ħ/2mω) is 17.4 Å. The polaron is bound by 34.8 meV, and its mass is 0.52.", "Holes, at a point near k = (0, 0.44, 0): the conductivity mass is 0.76, and α uses ⟨√m⟩² = 0.91. Summed over the polar modes, α is 1.69, and with a mean phonon of 30 meV the length √(ħ/2mω) is 11.9 Å. The polaron is bound by 51.1 meV, and its mass is 1.1. With the band's anisotropy, the coupling is taken to add to the polaron's mass as α = 2.07 would in a round band. By direction and band, the masses run from about 0.38 to 2.6 or more, so one mass stands for them only roughly."]}, "run_times": {"this_property": ["r²SCAN+rVV10 finite-difference Γ-point phonons with their ground state (14 atoms, 48 k-points): 83 s on 16 vCPUs (AMD EPYC).", "r²SCAN DFPT permittivity and Born charges with their ground state (14 atoms, 48 k-points, further k-points of its own for the field's response): 36 s on 16 vCPUs (AMD EPYC).", "r²SCAN+rVV10 single point with band energies, 2 runs (14 atoms, 32 k-points): 11 s (bands at 56 k-points) and 20 s (bands at 99 k-points) on 16 vCPUs (AMD EPYC).", "r²SCAN+rVV10 single point with band energies, 2 runs (14 atoms, 32 k-points): 8 s (bands at 1 k-point) and 13 s (bands at 7 k-points) on 4 vCPUs (AMD EPYC).", "Together these used 41 vCPU-minutes."]}}